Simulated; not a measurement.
{"formula": "Cd2TeSe", "space_group": "R3m", "property": "quasiparticle band gap", "method": {"name": "G₀W₀ from r²SCAN, without phonons or spin–orbit coupling, but for the values that name the coupling", "program": "dft", "known_error": "In our tests on 16 semiconductors with heavy atoms, none an oxide, G₀W₀ from r²SCAN missed the measured band gap by 0.2 eV on average without spin–orbit coupling, and by 0.13 with it."}, "notes": ["For the gap with spin–orbit coupling, each band edge is moved as the coupling moves it in r²SCAN.", "The DFT code gives the quasiparticle levels, and our own scripts extrapolate them in plane waves and k-points and interpolate them onto a denser mesh of k-points."], "structure": {"cell": {"a": 4.462, "c": 21.862}, "sites": [["Cd", "3a", 0, 0, 0], ["Cd", "3a", 0, 0, 0.4894], ["Te", "3a", 0, 0, 0.6184], ["Se", "3a", 0, 0, 0.1207]], "relaxed_in": "r²SCAN+rVV10", "starting_structure": "a calculated one from the Alexandria database"}, "values": {"band_gap_eV": 1.3, "gap_type": "direct", "valence_top_at": "Γ", "conduction_bottom_at": "Γ", "least_direct_gap_eV": 1.3, "numerical_error_eV": 0.07, "quasiparticle_weight_at_valence_top": 0.77, "quasiparticle_weight_at_conduction_bottom": 0.79, "gap_between_the_same_states_in_r²SCAN_eV": 0.67, "gap_between_the_same_states_with_bare_exchange_eV": 5.8, "band_gap_with_spin_orbit_eV": 1.05, "least_direct_gap_with_spin_orbit_eV": 1.05}, "ground_state": {"method": "r²SCAN+rVV10", "program": "dft", "energy_above_hull_meV_per_atom": 19, "band_gap_eV": 0.62, "band_gap_with_spin_orbit_eV": 0.37, "magnetic_order": "none"}, "notes_on_the_results": {"notes": ["G₀W₀ starts from r²SCAN without rVV10, whose gap on this structure is 0.67 eV.", "On 256 k-points, with the screening and the empty bands cut off at 100 eV, G₀W₀'s gap is an unconverged 1.17 eV. Extrapolating the mesh, from 128 and 256 points, changes that by +0.05 eV. Extrapolating the basis, by runs with harder PAW files and cutoffs of up to 400 eV on a coarser mesh, and by a remainder that is fitted to higher cutoffs in small cells, changes it by +0.09 eV. The numerical error is about ±0.07 eV, mostly from the basis."]}, "run_times": {"this_property": ["G₀W₀@r²SCAN quasiparticle energies with their ground state, 4 runs (4 atoms): from 7 s (4 k-points, 321 bands, 100 eV screening cutoff) to 29 s (4 k-points, 1,232 bands, 260 eV screening cutoff) on 4 vCPUs (AMD EPYC), summing to 71 s.", "G₀W₀@r²SCAN quasiparticle energies with their ground state, 3 runs (4 atoms): from 20 s (128 k-points, 321 bands, 100 eV screening cutoff) to 43 s (256 k-points, 321 bands, 100 eV screening cutoff) on 16 vCPUs (AMD EPYC), summing to 94 s.", "r²SCAN+rVV10 single point with band energies, 2 runs (4 atoms, 196 k-points): 7 s (bands at 12 k-points) and 8 s (bands at 15 k-points) on 4 vCPUs (AMD EPYC).", "r²SCAN single point, 2 runs (4 atoms): 4 s (108 k-points) and 9 s (338 k-points) on 4 vCPUs (AMD EPYC).", "r²SCAN single point with band energies, 2 runs (4 atoms, 196 k-points): 7 s (bands at 3 k-points) and 12 s (bands at 98 k-points) on 4 vCPUs (AMD EPYC).", "r²SCAN+SOC single point with band energies (4 atoms, 108 k-points, with a search for the band edges over many further k-points): 9 s on 16 vCPUs (AMD EPYC).", "Together these used 35 vCPU-minutes."]}}